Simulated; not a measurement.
{"formula": "LiAl(CN2)2", "space_group": "Pbcn", "property": "electronic permittivity and Born charges", "method": {"name": "HSE06 perturbation theory, with the ions held, on the structure from r²SCAN", "program": "dft", "known_error": "In our tests of HSE06 on 19 crystals without moments, the electronic permittivity was typically 2% from the measured one, and at worst 35% too low."}, "notes": ["The indices and the reflectance, at normal incidence, hold well below the gap and above the vibrations, and the polarisability is by Clausius and Mossotti's relation. A single permittivity is a mean over directions, and the single index and the reflectance follow from the mean electronic permittivity. The principal indices are listed lowest first, and the birefringence is their spread.", "Tensors have x along a and y in the plane of a and b, and a Born tensor is that of the atom at its site's listed position, with a row for each direction of the field. An element's sites are numbered in the structure's order.", "The structure's stability wasn't tested in HSE06.", "The remaining notes are on the crystal's structure and ground state.", "The gap in r²SCAN is typically 20 to 30% too narrow, by our tests."], "values": {"electronic_permittivity": 3.45, "refractive_index": 1.86, "principal_refractive_indices": [1.661, 1.671, 2.19], "birefringence": 0.529, "reflectance_below_the_gap": 0.09, "electronic_polarisability_Å3_per_formula_unit": 8.48, "electronic_permittivity_tensor": [[4.79, 0, 0], [0, 2.79, 0], [0, 0, 2.76]], "born_charges_e": [{"site": "Li", "mean": 1.24, "tensor": [[1.56, 0, 0.05], [0, 1.09, 0], [-0.01, 0, 1.08]]}, {"site": "Al", "mean": 3.73, "tensor": [[4.86, 0, -0.08], [0, 3.18, 0], [-0.01, 0, 3.13]]}, {"site": "C", "mean": 1.49, "tensor": [[3.87, -0.53, 0.37], [-0.86, 0.3, -0.1], [0.52, -0.08, 0.29]]}, {"site": "N1", "mean": -2.13, "tensor": [[-3.71, 0.44, -0.26], [0.65, -1.3, -0.06], [-0.38, -0.05, -1.38]]}, {"site": "N2", "mean": -1.84, "tensor": [[-3.38, 0.33, 0.23], [0.62, -1.14, -0.12], [0.36, -0.12, -1.02]]}]}, "structure": {"cell": {"a": 9.17, "b": 6.406, "c": 5.381}, "sites": [["Li", "4c", 0, 0.1177, 0.25], ["Al", "4c", 0, 0.6216, 0.25], ["C", "8d", 0.2464, 0.3697, 0.088], ["N", "8d", 0.1138, 0.3986, 0.0659], ["N", "8d", 0.1238, 0.1549, 0.6081]], "relaxed_in": "r²SCAN", "starting_structure": "a calculated one from the Materials Project"}, "ground_state": {"method": "r²SCAN", "program": "dft", "energy_above_hull_meV_per_atom": 0, "magnetic_order": "none"}, "run_times": {"this_property": ["HSE06 single point (32 atoms, 8 k-points): 10 s on 16 vCPUs (AMD EPYC).", "HSE06 DFPT permittivity and Born charges with their ground state (32 atoms, 8 k-points, further k-points of its own for the field's response): 53 s on 16 vCPUs (AMD EPYC).", "Together these used 17 vCPU-minutes."]}}